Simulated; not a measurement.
{"formula": "In2GeTe", "space_group": "I-42d", "property": "electric field gradients and quadrupole couplings", "method": {"name": "r²SCAN+rVV10", "program": "dft", "known_error": "In our tests on 74 crystals, 83 quadrupole couplings of various elements lay typically 10% from the measured ones, and within 25% four times in five, though small ones can be far off."}, "notes": ["The gradients are for atoms at rest. Vzz is the tensor's principal value of largest size. A coupling is the size of eQVzz/h, for the isotope's tabulated quadrupole moment Q (Stone, IAEA, INDC(NDS)-0833, 2021).", "Spin–orbit coupling is left out, which can move the gradients at and beside In and Te. In our tests it moved some heavy elements' by next to nothing, and Bi's in Bi₂Se₃ by over half.", "The remaining notes are on the crystal's structure and ground state.", "The ground state's two gaps alone don't show whether spin–orbit coupling has inverted the bands.", "With spin–orbit coupling a gap in r²SCAN+rVV10 is usually too narrow, unless the bands are inverted, so it needn't be nearer the real one than the gap without."], "caution": "The crystal's structure or ground state is in some doubt; see the notes after the results.", "values": {"sites": {"In": {"Vzz_1e21_V_per_m2": -22.4, "asymmetry": 0.47, "Vzz_axis": "at 30° to its shortest bond (to Ge)", "isotope": "115In", "quadrupole_coupling_size_MHz": 417, "highest_NQR_line_MHz": 68.3}, "Ge": {"Vzz_1e21_V_per_m2": -0.4, "asymmetry": 0.0, "isotope": "73Ge", "quadrupole_coupling_size_MHz": 1.88, "highest_NQR_line_MHz": 0.314}, "Te": {"Vzz_1e21_V_per_m2": -2.03, "asymmetry": 0.0}}}, "structure": {"cell": {"a": 6.358, "c": 12.748}, "sites": [["In", "8d", 0.206, 0.25, 0.125], ["Ge", "4a", 0, 0, 0], ["Te", "4b", 0, 0, 0.5]], "relaxed_in": "r²SCAN+rVV10", "starting_structure": "a calculated one from the Alexandria database"}, "ground_state": {"method": "r²SCAN+rVV10", "program": "dft", "energy_above_hull_meV_per_atom": 6, "magnetic_order": "none"}, "notes_on_the_results": {"notes": ["By Löwdin's projections, In's p orbital along the axis of Vzz holds 0.69 electrons, and the two across it 0.50 each on average. These counts move charge from anions to cations, so they compare only between sites with like neighbours, and to about 0.03 electron. So small an imbalance says little about the gradient.", "The remaining notes are on the crystal's structure and ground state.", "In r²SCAN+rVV10, a gap as narrow as this crystal's is often half the real one, or less."]}, "run_times": {"this_property": ["r²SCAN+rVV10 single point with electric field gradients (8 atoms, 147 k-points): 45 s on 4 vCPUs (Intel Xeon).", "r²SCAN+rVV10 single point (8 atoms, 147 k-points): 46 s on 4 vCPUs (Intel Xeon).", "Together these used 6.1 vCPU-minutes."]}}